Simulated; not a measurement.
{"material": "amorphous C₅₀Si₃₀H₁₄B₆ at 2.181 g/cm³", "nominal_atomic_percent": {"B": 6.0, "C": 50.0, "H": 14.0, "Si": 30.0}, "how_its_cells_were_made": "Learned potentials (NEPs) cooled 6 melts of about 110 atoms (starting temperature 3500 to 3900 K) at 7.6 to 34 K/ps, at the stated density. Of several coolings of each, the amorphous one of lowest energy was annealed by the learned potential PET-MAD. The amorphous ones were 6 from the NEP fitted to PBEsol. VASP, in r²SCAN+rVV10 without spin, then relaxed each glass's atoms at 0 K. Springs hindered gas molecules from forming while it was hot. The density is an input. So fast a quench leaves far more dangling bonds than a real film has, and the composition may really crystallise or unmix.", "cell": "Number 6 of 6. One cell's values scatter about the glass's.", "atoms_in_the_cell": {"B": 7, "C": 55, "H": 15, "Si": 33}, "structure": {"method": "A learned potential's quench, last relaxed in r²SCAN+rVV10 by our DFT code.", "cubic_cell_side_angstrom": 10.851, "positions_angstrom": {"B": [[1.1, 7.92, 9.55], [5.31, 7.27, 7.64], [5.13, 9.82, 0.78], [1.74, 0.93, 5.47], [7.1, 6.64, 4.31], [7.11, 3.55, 10.06], [10.32, 4.89, 6.4]], "C": [[2.23, 9.1, 9.54], [5.62, 0.21, 7.62], [3.53, 7.51, 3.7], [6.72, 2.87, 6.98], [0.53, 6.8, 2.19], [8.57, 10.14, 6.37], [7.51, 1.0, 1.38], [8.6, 2.87, 10.02], [0.68, 9.02, 7.05], [8.29, 7.3, 1.59], [5.62, 4.67, 4.69], [3.89, 3.28, 8.12], [0.71, 0.81, 8.73], [7.2, 5.05, 10.52], [10.34, 5.47, 10.81], [5.91, 5.79, 7.69], [6.71, 8.13, 4.41], [5.64, 5.68, 2.3], [0.34, 0.39, 4.94], [4.82, 10.73, 10.62], [10.73, 1.81, 7.79], [3.37, 7.24, 0.8], [3.78, 2.89, 0.75], [3.2, 5.31, 10.2], [4.44, 7.44, 6.37], [0.29, 6.15, 5.95], [1.76, 2.56, 5.57], [8.4, 4.79, 5.5], [3.32, 5.76, 0.61], [1.48, 6.55, 8.8], [2.12, 3.63, 4.55], [8.27, 0.27, 2.23], [7.64, 10.31, 3.25], [7.84, 2.16, 7.33], [1.27, 3.31, 9.51], [9.93, 4.61, 7.89], [0.26, 5.88, 3.24], [8.48, 4.28, 2.07], [3.16, 6.25, 4.59], [7.69, 10.57, 9.36], [5.47, 8.04, 9.07], [8.47, 5.98, 4.72], [2.75, 0.41, 6.63], [5.52, 8.91, 1.88], [6.16, 2.29, 9.83], [9.7, 3.93, 5.24], [10.77, 8.36, 10.52], [3.69, 6.34, 5.99], [3.03, 6.22, 9.02], [6.09, 5.55, 3.75], [1.19, 2.23, 8.44], [0.28, 0.5, 10.16], [9.93, 8.78, 4.37], [1.5, 9.65, 2.04], [9.72, 0.01, 2.01]], "H": [[6.6, 10.64, 3.4], [1.8, 3.3, 3.55], [9.17, 5.37, 8.12], [10.21, 0.9, 1.6], [0.76, 3.01, 10.43], [9.78, 10.09, 1.23], [8.02, 7.07, 8.87], [8.42, 9.8, 9.62], [10.06, 0.29, 10.21], [9.94, 8.73, 9.91], [0.44, 1.37, 10.81], [5.15, 9.55, 2.71], [7.91, 3.36, 2.29], [2.34, 10.33, 2.27], [6.47, 1.07, 1.74]], "Si": [[2.15, 7.87, 2.22], [5.88, 9.95, 9.21], [9.58, 4.75, 3.48], [1.46, 5.45, 4.63], [0.95, 7.31, 7.18], [6.75, 6.4, 9.27], [7.31, 5.72, 1.42], [1.7, 10.17, 8.01], [4.65, 7.28, 2.15], [3.82, 4.44, 4.08], [0.37, 5.05, 9.27], [9.02, 4.32, 0.24], [4.41, 10.55, 6.34], [10.32, 9.81, 5.94], [2.58, 2.28, 7.21], [0.01, 10.13, 3.33], [3.65, 7.88, 9.81], [10.05, 7.07, 0.82], [7.27, 8.55, 2.51], [7.6, 0.24, 7.54], [10.11, 6.99, 4.59], [3.09, 3.53, 9.95], [8.12, 9.4, 4.8], [1.07, 9.78, 0.1], [7.67, 1.29, 10.4], [4.83, 1.69, 0.04], [4.82, 8.48, 4.89], [4.12, 4.44, 1.73], [10.72, 2.12, 5.79], [4.02, 5.23, 7.65], [5.45, 2.13, 8.08], [6.64, 4.58, 6.33], [9.29, 2.88, 8.27]]}}, "density": {"method": "It's an input.", "g_per_cm3": 2.18}, "pressure": {"method": "The static pressure at that density, in r²SCAN+rVV10 by our DFT code.", "known_error": "It was within 1.5 GPa of VASP's in 19 films. It depends on the quench, and isn't a prediction of a deposited film's stress.", "gpa": -5.1}, "thermal_conductivity": {"method": "Calculated by the harmonic theory of Allen and Feldman, in r²SCAN+rVV10 without spin, by our plane-wave PAW DFT code. That relaxed the cell's atoms again at its volume, to 0.003 eV/Å, and found its force constants by perturbation theory, at 500 eV and the k-point (¼, ¼, ¼). They were interpolated to 4×4×4 wavevectors, with the long-ranged forces of the Born charges. A mode's diffusivity sums its couplings to the others by the heat flux, and we gave that sum's delta function a Gaussian's standard deviation of 1.8 meV, which is four spacings of the lower half of the modes. The modes have Bose–Einstein statistics, and the structure is frozen at every temperature. Anharmonicity, the long free paths of sound waves, any electrons' heat and a film's interfaces are left out.", "known_error": "It failed its check, and can read far too low. For 17 films of silicon nitride, silicon and carbon at room temperature, it gave a median 0.7 of the measured value, and 0.4 to 1.0 for eight in ten. It told them apart no better than one constant does. Hydrogenated silicon came out at a third of the measured value, and a bulk diamond-like carbon at under a tenth. Three carbon films read 0.8 to 1.5 at room temperature, and 0.4 to 0.9 at 100 K.", "cautions": ["Some of these results are doubtful; see the notes after them."], "at_300_k_w_per_m_k": 0.98, "along_x_y_and_z_at_300_k_w_per_m_k": [0.943, 0.95, 1.05], "by_temperature_w_per_m_k": {"100 K": 0.419, "150 K": 0.638, "200 K": 0.794, "250 K": 0.903, "300 K": 0.98, "400 K": 1.08, "500 K": 1.13, "600 K": 1.16}, "notes_on_the_results": {"cautions": ["In this cell, halving or doubling the Gaussian changes the value at 300 K by 11%.", "In this cell, halving or doubling the Gaussian changes the value at 100 K by 24%."]}}, "dielectric_response": {"method": "Perturbation theory in r²SCAN+rVV10 by our DFT code, on a shifted 2×2×2 mesh, with the ions' part from the harmonic modes at Γ. One soft mode can dominate that part in a cell.", "known_error": "These weren't checked against measurements, and defect levels in a quenched cell's gap can inflate them. In 16 cells the electronic constant was a median 7% above that of a method in VASP, and the static one 11%.", "electronic_dielectric_constant": 7.4, "static_dielectric_constant": 10.4, "mean_born_charges_e": {"B": 1.47, "C": -1.7, "H": -0.02, "Si": 2.53}}, "run_times": ["r²SCAN+rVV10 relaxation, perturbation theory with a field and Allen–Feldman sums in our DFT code (110 atoms): 665 s on 16 vCPUs (AMD EPYC)."]}